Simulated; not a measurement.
{"formula": "PbHg2O4", "space_group": "C2/m", "property": "electric field gradients and quadrupole couplings", "method": {"name": "r²SCAN", "program": "dft", "known_error": "These runs use's own PAW data, which differ from the ground state's."}, "notes": ["The gradients are for atoms at rest. Vzz is the tensor's principal value of largest size. A coupling is the size of eQVzz/h, for the isotope's tabulated quadrupole moment Q (Stone, IAEA, INDC(NDS)-0833, 2021). A site's number counts its element's sites in the structure's order.", "Spin–orbit coupling is left out, which can move the gradients at and beside Pb and Hg. In our tests it moved some heavy elements' by next to nothing, and Bi's in Bi₂Se₃ by over half.", "We haven't compared a gradient at Pb and Hg with measurement, so the known error doesn't cover it."], "caution": "Some of these results are doubtful; see the notes after them.", "values": {"sites": {"Pb": {"Vzz_1e21_V_per_m2": -29.0, "asymmetry": 0.91}, "Hg": {"Vzz_1e21_V_per_m2": -51.4, "asymmetry": 0.2, "Vzz_axis": "towards a neighbouring O", "isotope": "201Hg", "quadrupole_coupling_size_MHz": 481, "highest_NQR_line_MHz": 242}, "O1": {"Vzz_1e21_V_per_m2": -11.8, "asymmetry": 0.54, "isotope": "17O", "quadrupole_coupling_size_MHz": 7.33, "highest_NQR_line_MHz": 2.09}, "O2": {"Vzz_1e21_V_per_m2": -12.5, "asymmetry": 0.53, "isotope": "17O", "quadrupole_coupling_size_MHz": 7.77, "highest_NQR_line_MHz": 2.22}}}, "structure": {"cell": {"a": 12.587, "b": 3.497, "c": 5.396, "beta": 112.52}, "sites": [["Pb", "2a", 0, 0, 0], ["Hg", "4i", 0.3067, 0, 0.2897], ["O", "4i", 0.1546, 0, 0.3459], ["O", "4i", 0.4436, 0, 0.179]], "relaxed_in": "r²SCAN", "starting_structure": "a calculated one from the Alexandria database"}, "ground_state": {"method": "r²SCAN", "program": "dft", "energy_above_hull_meV_per_atom": 27, "magnetic_order": "none"}, "notes_on_the_results": {"notes": ["Where the asymmetry is near 1, Vzz's sign and axis say little.", "The remaining notes are on the crystal's structure and ground state.", "Learned potentials relaxed some other structures of this formula and put them higher, and DFT didn't calculate them, so one may still be lower.", "In r²SCAN, a gap as narrow as this crystal's is often half the real one, or less."]}, "run_times": {"this_property": ["r²SCAN single point with electric field gradients (7 atoms, 384 k-points): 14 s on 4 vCPUs (Intel Xeon)."]}}